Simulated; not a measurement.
{"formula": "Ti3NbAl2C2", "space_group": "P3m1", "property": "Bader charges", "method": {"name": "r²SCAN, with Bader's analysis of the density", "program": "our DFT code", "known_error": "In our tests on over 100 crystals, our DFT code's and VASP's mean charges of an element differed by 0.01 e in the median, and by about 0.3 e at most, in perchlorates, where our DFT code's match a calculation with all the electrons."}, "notes": ["Sites are numbered by element in the order of the structure's list, and are given only where an element's atoms differ by 0.05 e or more.", "A Bader charge is not an oxidation state: in a salt it's usually smaller, and in an alloy it also counts how the atoms share the space.", "Our own script averages the atoms' charges, and gives any maximum of the density on a bond between two like atoms of a non-metal or metalloid to those atoms.", "Electrons between the atoms, as in an electride, count as an atom's unless the density has a maximum there."], "structure": {"cell": {"a": 3.059, "c": 13.828}, "sites": [["Ti", "1a", 0, 0, 0], ["Ti", "1a", 0, 0, 0.3298], ["Ti", "1b", "1/3", "2/3", 0.4962], ["Nb", "1b", "1/3", "2/3", 0.8247], ["Al", "1a", 0, 0, 0.66], ["Al", "1b", "1/3", "2/3", 0.1653], ["C", "1c", "2/3", "1/3", 0.4126], ["C", "1c", "2/3", "1/3", 0.9184]], "relaxed_in": "r²SCAN", "starting_structure": "a calculated one from the Materials Project"}, "values": {"mean_charges_e": {"Ti": 1.45, "Nb": 1.03, "Al": -0.69, "C": -2.0}, "charges_of_unlike_sites_e": {"Al1": -0.55, "Al2": -0.82, "C1": -2.06, "C2": -1.94}, "mean_basin_volumes_Å3": {"Ti": 10.0, "Nb": 14.6, "Al": 21.3, "C": 12.4}}, "ground_state": {"method": "r²SCAN", "program": "our DFT code", "energy_above_hull_meV_per_atom": 7, "magnetic_order": "none"}, "run_times": {"this_property": ["Our DFT code, r²SCAN single point with Bader charges (8 atoms, 972 k-points): 32 s on 4 vCPUs (AMD EPYC)."]}}